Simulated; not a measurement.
{"formula": "GdCu2O4", "space_group": "C2/c", "property": "phonon spectrum", "method": {"name": "harmonic phonons by finite displacements in r²SCAN", "program": "The DFT code for the forces and phonopy 4.13 for the interpolation, with our own scripts for the force constants and sums", "known_error": "In our tests of r²SCAN on magnetic insulators, mostly with a U, the highest optical frequency at Γ, without any longitudinal shift, was typically 1% from the measured one and at worst 35% (17 crystals), and the entropy, which lacks the spins' part, up to 22% too low (4)."}, "notes": ["The force constants are from frozen waves at 6 distinct wavevectors, on a superlattice that is at least 11 Å across.", "Its magnetic state has less symmetry than its space group, as has any distortion that comes with it, which can split modes, and where it makes two kinds of one named point, the softer is listed.", "The LO–TO splitting is from Born charges and ε∞ found by perturbation theory with PBEsol+U, on the crystal as relaxed in PBEsol+U, with a U of 7 eV on Cu, so the longitudinal modes and the highest frequency are less sure than the rest.", "The sums over the modes are given whether or not the crystal survives to each temperature, and leave out anharmonicity, thermal expansion and the spins' part.", "An instability between the calculated wavevectors could be missed, as could a weak one to a uniform strain.", "The Debye temperature is that of a Debye spectrum with the same mean frequency, and can lie far from the usual one, which rests on the sound waves.", "The dispersion's lines are in the reciprocal axes of the conventional cell, and run from Γ up to the wave that doubles the primitive cell. A point with * is interpolated, which is least sure for the lowest branches, and can make a real mode imaginary. At ζ = 0 the longitudinal modes have their shift for that direction.", "Wavevectors q are in the reciprocal axes of the conventional cell. After ≡ comes the shortest equivalent one.", "The remaining notes are on the crystal's structure and ground state.", "r²SCAN can choose the wrong magnetic order, or give one to a crystal that really has none."], "caution": "The crystal's structure or ground state is in some doubt; see the notes after the results.", "values": {"has_imaginary_modes": false, "highest_frequency_cm-1": 647, "optical_frequencies_at_gamma_cm-1": [142, 142, 145, 148, 154, 160, 169, 179, 184, 194, 196, 201, 251, 266, 287, 311, 312, 323, 326, 349, 372, 385, 411, 425, 439, 463, 467, 498, 501, 501, 513, 525, 527, 545, 582, 589, 604, 615, 643], "frequencies_at_zone_boundary_cm-1": {"q = (1/2, 1/2, 1/2)": [73, 95, 95, 109, 124, 143, 149, 158, 162, 163, 183, 185, 190, 202, 211, 219, 244, 284, 292, 316, 327, 354, 370, 376, 388, 405, 414, 432, 454, 470, 478, 488, 505, 521, 549, 551, 573, 585, 594, 594, 622, 647], "q = (1/2, 1/2, 0)": [79, 94, 99, 106, 120, 136, 151, 157, 166, 176, 179, 186, 192, 195, 206, 224, 233, 292, 296, 326, 327, 340, 362, 385, 389, 404, 418, 431, 458, 471, 496, 500, 501, 519, 530, 559, 560, 580, 609, 611, 617, 622], "q = (1, 0, 0) ≡ (0, 1, 0)": [90, 94, 103, 106, 133, 136, 138, 153, 164, 177, 180, 186, 188, 205, 207, 209, 230, 247, 309, 331, 335, 360, 369, 370, 388, 395, 409, 436, 463, 467, 477, 493, 494, 515, 549, 565, 571, 583, 588, 594, 631, 640], "q = (1, 0, 1/2)": [98, 98, 106, 106, 131, 131, 148, 148, 163, 163, 188, 188, 194, 194, 205, 205, 274, 274, 313, 313, 338, 338, 370, 370, 391, 391, 407, 407, 474, 474, 492, 492, 513, 513, 538, 538, 575, 575, 608, 608, 632, 632], "q = (0, 0, 1/2)": [99, 99, 110, 110, 124, 124, 144, 144, 170, 170, 181, 181, 188, 188, 219, 219, 269, 269, 314, 314, 327, 327, 373, 373, 393, 393, 425, 425, 460, 460, 484, 484, 523, 523, 547, 547, 570, 570, 611, 611, 620, 620]}, "dispersion_cm-1": {"(ζ, 0, 0)": {"ζ = 0": [0, 0, 0, 142, 142, 145, 148, 160, 168, 169, 183, 184, 194, 196, 201, 252, 271, 287, 311, 312, 323, 326, 364, 379, 385, 411, 425, 439, 467, 498, 499, 501, 513, 519, 525, 527, 545, 586, 589, 604, 618, 643], "ζ = 1/2*": [71, 75, 107, 115, 118, 134, 152, 157, 162, 169, 181, 182, 186, 204, 209, 224, 255, 274, 297, 324, 329, 342, 368, 382, 384, 405, 422, 430, 464, 477, 480, 500, 508, 527, 539, 550, 557, 586, 592, 595, 627, 635], "ζ = 1": [90, 94, 103, 106, 133, 136, 138, 153, 164, 177, 180, 186, 188, 205, 207, 209, 230, 247, 309, 331, 335, 360, 369, 370, 388, 395, 409, 436, 463, 467, 477, 493, 494, 515, 549, 565, 571, 583, 588, 594, 631, 640]}, "(0, ζ, 0)": {"ζ = 0": [0, 0, 0, 142, 142, 148, 150, 154, 160, 169, 179, 190, 194, 196, 204, 251, 266, 287, 312, 321, 323, 325, 349, 372, 385, 419, 425, 440, 463, 467, 501, 501, 502, 522, 525, 527, 545, 582, 589, 615, 629, 643], "ζ = 1/2*": [49, 52, 112, 129, 133, 144, 148, 161, 162, 168, 178, 183, 184, 186, 204, 232, 240, 292, 307, 309, 325, 350, 358, 386, 388, 397, 409, 451, 464, 474, 485, 488, 496, 521, 527, 551, 551, 588, 603, 615, 621, 634], "ζ = 1": [90, 94, 103, 106, 133, 136, 138, 153, 164, 177, 180, 186, 188, 205, 207, 209, 230, 247, 309, 331, 335, 360, 369, 370, 388, 395, 409, 436, 463, 467, 477, 493, 494, 515, 549, 565, 571, 583, 588, 594, 631, 640]}, "(0, 0, ζ)": {"ζ = 0": [0, 0, 0, 142, 144, 145, 148, 160, 160, 169, 182, 184, 194, 196, 201, 257, 269, 287, 311, 312, 323, 326, 371, 375, 385, 411, 425, 439, 467, 480, 498, 501, 513, 515, 525, 527, 545, 589, 604, 605, 615, 643], "ζ = 1/4*": [57, 59, 101, 115, 133, 138, 147, 149, 162, 172, 178, 178, 196, 198, 204, 244, 256, 294, 297, 316, 319, 335, 376, 378, 392, 405, 415, 441, 455, 477, 480, 494, 510, 527, 531, 548, 554, 582, 602, 608, 617, 636], "ζ = 1/2": [99, 99, 110, 110, 124, 124, 144, 144, 170, 170, 181, 181, 188, 188, 219, 219, 269, 269, 314, 314, 327, 327, 373, 373, 393, 393, 425, 425, 460, 460, 484, 484, 523, 523, 547, 547, 570, 570, 611, 611, 620, 620]}}, "density_of_states": {"bin_width_cm-1": 40, "percent_of_modes": [0, 2, 7, 11, 13, 6, 3, 6, 6, 8, 6, 6, 7, 7, 6, 7, 0]}, "mean_frequency_cm-1": 340, "mean_frequency_by_element_cm-1": {"Gd": 135, "Cu": 250, "O": 437}, "debye_temperature_of_the_mean_frequency_K": 653, "widest_gap_cm-1": 0, "zero_point_energy_meV_per_atom": 63.3, "vibrational_free_energy_meV_per_atom": {"50 K": 63, "100 K": 62, "200 K": 53, "298 K": 36, "600 K": -52, "1000 K": -224}, "vibrational_entropy_J_per_K_mol_atoms": {"50 K": 1.1, "100 K": 4.7, "200 K": 12.7, "298 K": 19.7, "600 K": 34.9, "1000 K": 47.1}, "isochoric_heat_capacity_J_per_K_mol_atoms": {"50 K": 2.8, "100 K": 7.9, "200 K": 15.5, "298 K": 19.5, "600 K": 23.3, "1000 K": 24.3}, "isochoric_specific_heat_at_298_K_J_per_g_K": 0.392, "mean_on_site_force_constant_N_per_m": {"Gd": 197, "Cu": 312, "O": 196}, "rms_displacement_along_one_axis_at_298_K_Å": {"Gd": 0.064, "Cu": 0.066, "O": 0.076}, "rms_displacement_along_one_axis_at_0_K_Å": {"Gd": 0.03, "Cu": 0.037, "O": 0.054}, "rms_displacement_by_axis_at_298_K_Å": {"Gd": {"a": 0.066, "b": 0.06, "c": 0.066}, "Cu": {"a": 0.071, "b": 0.058, "c": 0.071}, "O": {"a": 0.08, "b": 0.067, "c": 0.079}}}, "structure": {"cell": {"a": 7.926, "b": 9.613, "c": 5.656, "beta": 133.74}, "sites": [["Gd", "4e", 0, 0.3754, 0.25], ["Cu", "4a", 0, 0, 0], ["Cu", "4c", 0.25, 0.25, 0], ["O", "8f", 0.1526, 0.178, 0.1901], ["O", "8f", 0.2145, 0.4244, 0.1019]], "relaxed_in": "r²SCAN", "starting_structure": "a calculated one from the Materials Project"}, "ground_state": {"method": "r²SCAN", "program": "dft", "energy_above_hull_meV_per_atom": 0, "magnetic_order": "antiferromagnetic"}, "notes_on_the_results": {"notes": ["The optical frequencies at Γ are without the shift of the longitudinal modes, which takes none above the highest.", "The zone's boundary is listed only where a wave doubles the cell. The softest mode there has 70% of its kinetic energy on Gd, 15% on Cu and 15% on O.", "The spectrum has no gap wider than 6 cm⁻¹.", "The forces are those of its calculated antiferromagnetic order at 0 K.", "The remaining notes are on the crystal's structure and ground state.", "Without a U, the gap in r²SCAN of a compound with moments on an open d shell can be several times too narrow."]}, "run_times": {"this_property": ["r²SCAN single point, 193 runs (spin-polarised): from 47 s (14 atoms, 384 k-points) to 5.4 min (28 atoms, 192 k-points) on 16 vCPUs, summing to 6.4 h.", "PBEsol+U single point, 4 runs (14 atoms, spin-polarised): from 15 s (36 k-points, light settings) to 45 s (60 k-points) on 4 vCPUs (AMD EPYC), summing to 1.9 min.", "PBEsol+U single point, 2 runs (14 atoms, spin-polarised): 30 s (256 k-points) and 30 s (245 k-points) on 16 vCPUs (AMD EPYC).", "PBEsol+U search for the lowest filling of the orbitals, 2 runs (14 atoms, 16 k-points, spin-polarised, light settings): 19 to 22 s each on 4 vCPUs (AMD EPYC).", "PBEsol+U relaxation (14 atoms, 5×5×5 k-mesh, spin-polarised, 9 steps): 47 s on 16 vCPUs (AMD EPYC).", "PBEsol+U single point with band energies, 3 runs (14 atoms, 245 k-points, spin-polarised): from 31 s (bands at 52 k-points) to 62 s (bands at 397 k-points) on 16 vCPUs (AMD EPYC), summing to 2.1 min.", "PBEsol+U DFPT permittivity and Born charges with their ground state (14 atoms, 245 k-points, 768-point k-mesh for the field's response in a reduced basis, spin-polarised): 14 min on 32 vCPUs (AMD EPYC).", "phonopy, phonon spectrum and thermal properties from given force constants (14 atoms): 13 s on 4 vCPUs (Intel Xeon).", "phonopy, phonon density of states from given force constants (14 atoms): 6 s on 4 vCPUs (Intel Xeon).", "phonopy, phonon dispersion from given force constants (14 atoms): 1 s on 4 vCPUs (Intel Xeon).", "Together these used 110 vCPU-hours."]}}